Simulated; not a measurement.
{"formula": "KYTe2", "space_group": "R-3m", "property": "lattice thermal conductivity", "of": {"temperature_K": 600}, "method": {"name": "the phonons' Boltzmann equation with three-phonon, four-phonon and isotope scattering, and wave-like tunnelling between branches, on forces from r²SCAN+rVV10", "program": "The DFT code, phono3py 4.13 and FourPhonon 1.3, with our own scripts for the force constants", "known_error": "In our tests near 300 K, some in PBEsol, crystals that were too anharmonic for this method or had imaginary modes came out at 0.3 to 4 times the measured value."}, "notes": ["The crystal is taken as perfectly ordered, and any mixing of its elements on one kind of site, as in a solid solution, would usually lower the conductivity, and greatly if their masses differ widely.", "Wavevectors q are in the reciprocal axes of the conventional cell.", "The values leave out spin–orbit coupling.", "The remaining notes are on the crystal's structure and ground state.", "The gap in r²SCAN+rVV10 is typically 20 to 30% too narrow, by our tests.", "With spin–orbit coupling a gap in r²SCAN+rVV10 is usually too narrow, so it needn't be nearer the real one than the gap without."], "caution": "Some of these results are doubtful; see the notes after them.", "values": {"conductivity_W_per_m_K": null}, "structure": {"cell": {"a": 4.464, "c": 24.301}, "sites": [["K", "3a", 0, 0, 0], ["Y", "3b", 0, 0, 0.5], ["Te", "6c", 0, 0, 0.2373]], "relaxed_in": "r²SCAN+rVV10", "starting_structure": "a calculated one from the Materials Project"}, "ground_state": {"method": "r²SCAN+rVV10", "program": "dft", "energy_above_hull_meV_per_atom": 0, "magnetic_order": "none"}, "notes_on_the_results": {"notes": ["The conductivity isn't settled, since in displacements as large as thermal motion's at 600 K the cubic forces are 30.9% of the harmonic ones, and we trust force constants of the lattice at rest only up to 30%. Its phonons' widths are on average 3.4% of their frequencies. The fitted force constants give no imaginary phonon.", "The solution itself came to 1.70 W/(m K), as a mean over directions. That and the figures below may be far off, and count as no values. In our tests, crystals that were too anharmonic mostly came out at 0.4 to 0.9 times their measured conductivities, but CuI at 4 times. The force constants were fitted to the forces in 108 randomly displaced supercells, with Born charges found by perturbation theory with r²SCAN.", "By direction, the solution came to 1.97 W/(m K) in the plane of a and b, and 1.16 along c.", "The heat capacity is 1.18 MJ/(m³ K). In displacements as large as classical thermal motion's, the cubic forces are 31% of the harmonic ones. The strongest bonds set that figure, which says little of a loosely held atom. Over all the modes, most of which carry little heat, the phonons' widths are on average 3.4% of their frequencies, and would be 2.0% without four-phonon scattering. Four-phonon collisions make 19% of the scattering of those that carry the heat.", "Half of the heat is carried by phonons below 57 cm⁻¹, and nine tenths below 105, in a spectrum that reaches 197. Half is carried by free paths of over 9.0 nm, in modes that hold 7.0% of the heat capacity. Half is carried by phonons that are faster than 1.6 km/s, and half by those that live longer than 5.7 ps. These medians follow whichever modes still carry the heat, so more scattering can raise them.", "By frequency, in steps of 20 cm⁻¹ from zero, the shares of the heat are 10, 16, 29, 20, 11, 6 and 2%, with 5% above 140. By branch, counted from the lowest at each wavevector, the first 6 carry 24, 28, 25, 6, 5 and 4%, and the other 6 together 9%.", "These are the 8 modes with the largest shares of the heat on this mesh of 3,969 wavevectors, each with its number of equivalent wavevectors, its frequency, speed and lifetime, and their joint share: branch 3 at q = (1/21, 0, 0), ×6, 15 cm⁻¹, 3.8 km/s, 24 ps, 1.6%; branch 1 at q = (0, 1/21, 1/3), ×6, 12 cm⁻¹, 2.1 km/s, 67 ps, 1.3%; branch 2 at q = (1/21, 0, 1/3), ×6, 12 cm⁻¹, 2.1 km/s, 61 ps, 1.2%; branch 2 at q = (1/21, 0, 0), ×6, 9 cm⁻¹, 2.4 km/s, 30 ps, 0.8%; branch 3 at q = (0, 0, 1/3), ×2, 15 cm⁻¹, 3.2 km/s, 35 ps, 0.8%; branch 2 at q = (1/21, 1/21, 1/3), ×12, 18 cm⁻¹, 2.5 km/s, 14 ps, 0.6%; branch 1 at q = (1/21, 0, 1/3), ×6, 11 cm⁻¹, 1.8 km/s, 41 ps, 0.6%; branch 2 at q = (2/21, 0, 1/3), ×6, 17 cm⁻¹, 1.8 km/s, 55 ps, 0.6%. The modes nearest Γ also stand for the longer waves that the mesh misses, so their shares, and those of the lowest frequencies, depend on the mesh. The four-phonon rates are sampled at random, so the lifetime and share of a mode that is scattered mostly that way can be far off.", "It would be 28% higher without four-phonon scattering, 1% higher with one isotope of each element, and the same by relaxation times, which treat every collision as resisting the flow. Tunnelling between modes gives 7% of it, or 0.12 W/(m K), which is left out of the shares of the heat above. Our own correction for the longest sound waves, which phono3py's mesh samples poorly, gives 3% of the conductivity. In grains of 100 nm, whose walls scatter every phonon, it is 1.51 W/(m K), or 89% as much. That includes 0.12 W/(m K) of tunnelling, which was calculated again with the walls' scattering added to the modes' widths. Of the heat in those grains, tunnelling aside, half is carried below 59 cm⁻¹ and nine tenths below 109, and the lowest three branches carry 74%. With tunnelling, the conductivity within such a grain is 1.76 W/(m K) along a, 1.76 along b and 1.01 along c. Tunnelling isn't calculated again for the mean values without four-phonon scattering and with one isotope of each element, but is held at 0.12 W/(m K).", "By the fitted force constants, the lowest optical mode at Γ is 94 cm⁻¹, moving the atoms mostly perpendicular to c, with 100% of its kinetic energy on Te; and the lowest mode of the waves that double the cell, at q = (0, 0, 3/2), is 34 cm⁻¹, moving the atoms mostly perpendicular to c, with 70% of its kinetic energy on Te and 30% on Y. Under 40 cm⁻¹ the fit can be off by tens of cm⁻¹, and can hide a weak instability. A mode can be low because its atoms are heavy, so these shares needn't show which atom is held most loosely.", "A separate calculation of its harmonic spectrum, by frozen waves, found no imaginary mode at its own wavevectors."]}, "run_times": {"this_property": ["Drawing of randomly displaced supercells: 1 s on 4 vCPUs (AMD EPYC).", "r²SCAN+rVV10 single point, 58 runs: from 9 s (32 atoms, 6 k-points) to 22 s (32 atoms, 18 k-points) on 16 vCPUs (AMD EPYC), summing to 12 min.", "r²SCAN+rVV10 single point, 54 runs: from 10 s (16 atoms, 2×2×2 k-mesh) to 31 s (24 atoms, 2×2×2 k-mesh) on 4 vCPUs (AMD EPYC), summing to 18 min.", "r²SCAN DFPT permittivity and Born charges with their ground state (4 atoms, 108 k-points, 500-point k-mesh for the density and further k-points of its own for the field's response): 81 s on 4 vCPUs (AMD EPYC).", "phono3py and FourPhonon, phonon Boltzmann transport with three-phonon scattering and randomly sampled four-phonon processes, after a fit of force constants to given forces (4 atoms, 3,969 three-phonon q-points): 3.1 min on 16 vCPUs (Intel Xeon).", "Together these used 5.4 vCPU-hours."]}}